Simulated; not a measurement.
{"formula": "Zr", "space_group": "P6_3/mmc", "property": "sound speeds, the Debye temperature, and rough estimates of the thermal conductivity", "method": {"name": "Christoffel's equation for sound, starting from the crystal as relaxed in revPBE+D3", "program": "dft", "run_in": "revPBE+D3", "by_quantity": ["Debye temperature, longitudinal speed of sound, transverse speed of sound: revPBE+D3, from the elastic constants"], "in_general": "The elastic constants, from strained cells in the ground state's own method, give the speeds and the Debye temperature. Cahill's model gives the conductivity of a glass, and Slack's formula a rough one for the crystal, with no scattering calculated and the anharmonicity guessed from Poisson's ratio. In our test on 51 measured crystals, with r²SCAN's elastic constants, Slack's was typically off by a factor of 2.6, either way. The ground state's own program gives the stresses. Our own scripts fit the elastic constants to them, and apply the published formulas."}, "values": {"longitudinal_sound_speed_of_a_polycrystal_in_km/s": 4.63, "shear_sound_speed_of_a_polycrystal_in_km/s": 2.27, "Debye_mean_of_the_sound_speeds_in_km/s": 2.53, "highest_sound_speed_in_any_direction_in_km/s": 5.11, "lowest_sound_speed_in_any_direction_in_km/s": 1.86, "acoustic_impedance_of_a_polycrystal_in_MRayl": 31.8, "Debye_temperature_from_the_elastic_constants_in_K": 269, "least_lattice_thermal_conductivity_at_300_K_by_Cahill's_model_in_W/(m_K)": 0.61, "lattice_thermal_conductivity_at_300_K_by_Slack's_formula_in_W/(m_K)": null}, "structure": {"cell": {"a": 3.165, "c": 5.09}, "sites": [["Zr", "2c", "1/3", "2/3", 0.25]], "relaxed_in": "revPBE+D3", "starting_structure": "a measured one from the Crystallography Open Database"}, "notes_on_the_results": {"notes": ["Sound, from the elastic constants by the DFT code's revPBE+D3: in a polycrystal 4.63 km/s lengthwise and 2.27 in shear, from a bulk modulus of 99.8 GPa, a shear modulus of 35.4 GPa and a density of 6.86 g/cm³. Its acoustic impedance is 31.8 MRayl.", "The three waves' speeds in km/s are 4.75, 2.55 and 1.86 along a; 5.11, 1.86 and 1.86 along c. Over all directions they range from 1.86 to 5.11.", "Debye temperature: 269 K, from a mean speed of 2.53 km/s, which is over the single crystal's directions and weights the slowest waves most.", "Cahill's model gives 0.61 W/(m K) at 300 K for the conductivity that its lattice would have as a glass, which is roughly the least that it could have.", "In revPBE+D3 it is a metal, whose electrons carry and scatter heat, so Slack's estimate is left out."]}, "run_times": {"this_calculation": ["revPBE+D3 relaxation in a fixed cell for the elastic constants, 2 runs (2 atoms, 10,816 k-points, 1 step): 6 to 8 s each on 4 vCPUs (AMD EPYC).", "revPBE+D3 relaxation in a fixed cell for the elastic constants, 2 runs (2 atoms, 10,816 k-points, 4 steps): 14 to 40 s each on 16 vCPUs (AMD EPYC).", "Together these used 15 vCPU-minutes."]}}